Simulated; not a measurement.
{"formula": "VOCl", "space_group": "Pmmn", "property": "phonon spectrum", "method": {"name": "harmonic phonons by finite displacements in r²SCAN+U+rVV10", "program": "The DFT code for the forces and phonopy 4.13 for the interpolation, with our own scripts for the force constants and sums", "known_error": "In our tests of r²SCAN on magnetic insulators, mostly with a U, the highest optical frequency at Γ, without any longitudinal shift, was typically 1% from the measured one and at worst 35% (17 crystals), and the entropy, which lacks the spins' part, up to 22% too low (4)."}, "notes": ["The force constants are from frozen waves at 16 distinct wavevectors, on a superlattice that is at least 13 Å across.", "Its magnetic state has less symmetry than its space group, as has any distortion that comes with it, which can split modes, and where it makes two kinds of one named point, the softer is listed.", "The LO–TO splitting is from Born charges and ε∞ found by perturbation theory with PBEsol+U, on the crystal as relaxed in PBEsol+U, with a U of 2.4 eV on V, so the longitudinal modes and the highest frequency are less sure than the rest.", "The optical frequencies at Γ are without the shift of the longitudinal modes.", "The sums over the modes are given whether or not the crystal survives to each temperature, and leave out anharmonicity, thermal expansion and the spins' part.", "An instability between the calculated wavevectors could be missed, as could a weak one to a uniform strain.", "The Debye temperature is that of a Debye spectrum with the same mean frequency, and can lie far from the usual one, which rests on the sound waves.", "The dispersion's lines are in the reciprocal axes of the conventional cell, and run from Γ up to the wave that doubles the primitive cell. A point with * is interpolated, which is least sure for the lowest branches, and can make a real mode imaginary. At ζ = 0 the longitudinal modes have their shift for that direction. The moments make some equivalent directions unlike. Each line is only one of those, and its indices don't say which.", "Wavevectors q are in the reciprocal axes of the conventional cell.", "The remaining notes are on the crystal's structure and ground state.", "In our tests on oxides, the gap in r²SCAN with a U missed measured ones by 0.5 eV on average, and was about as often too wide as too narrow.", "r²SCAN+U+rVV10 can choose the wrong magnetic order, or give one to a crystal that really has none."], "caution": "The crystal's structure or ground state is in some doubt; see the notes after the results.", "structure": {"origin_choice": 2, "cell": {"a": 3.31, "b": 3.753, "c": 7.917}, "sites": [["V", "2a", 0.25, 0.25, 0.1166], ["O", "2b", 0.25, 0.75, 0.0457], ["Cl", "2b", 0.25, 0.75, 0.6687]], "relaxed_in": "r²SCAN+U+rVV10 (U = 1 eV on V)", "starting_structure": "a measured one from the Crystallography Open Database"}, "values": {"has_imaginary_modes": false, "highest_frequency_cm-1": 722, "optical_frequencies_at_gamma_cm-1": [91, 101, 157, 201, 233, 245, 272, 335, 382, 405, 414, 461, 482, 518, 619], "highest_longitudinal_frequency_at_gamma_cm-1": 720, "frequencies_at_zone_boundary_cm-1": {"q = (0, 0, 1/2)": [28, 30, 44, 78, 108, 150, 191, 238, 245, 270, 350, 382, 403, 414, 461, 482, 563, 619], "q = (1/2, 0, 0)": [68, 68, 165, 165, 198, 198, 231, 231, 294, 294, 335, 335, 410, 410, 479, 479, 552, 552], "q = (1/2, 0, 1/2)": [68, 68, 166, 166, 198, 198, 226, 226, 299, 299, 334, 334, 410, 410, 480, 480, 552, 552], "q = (0, 1/2, 1/2)": [94, 94, 137, 137, 143, 143, 246, 246, 318, 318, 394, 394, 410, 410, 413, 413, 701, 701], "q = (0, 1/2, 0)": [105, 105, 134, 134, 139, 139, 246, 246, 317, 317, 394, 394, 410, 410, 414, 414, 700, 700], "q = (1/2, 1/2, 1/2)": [105, 105, 199, 205, 211, 214, 281, 286, 292, 292, 370, 373, 388, 393, 394, 401, 678, 683], "q = (1/2, 1/2, 0)": [106, 106, 199, 205, 212, 214, 280, 283, 291, 292, 371, 373, 389, 393, 394, 403, 678, 683]}, "dispersion_cm-1": {"(ζ, 0, 0)": {"ζ = 0": [0, 0, 0, 91, 101, 157, 201, 245, 256, 272, 335, 382, 405, 461, 481, 518, 526, 619], "ζ = 1/8*": [30, 44, 79, 89, 104, 178, 195, 244, 267, 277, 335, 378, 393, 462, 486, 501, 527, 614], "ζ = 1/4*": [67, 82, 84, 126, 136, 203, 210, 236, 282, 288, 345, 345, 392, 460, 465, 501, 519, 601], "ζ = 3/8*": [68, 73, 138, 158, 166, 221, 223, 232, 287, 303, 313, 355, 400, 425, 466, 500, 525, 579], "ζ = 1/2": [68, 68, 165, 165, 198, 198, 231, 231, 294, 294, 335, 335, 410, 410, 479, 479, 552, 552]}, "(0, ζ, 0)": {"ζ = 0": [0, 0, 0, 91, 105, 157, 201, 233, 245, 272, 335, 382, 405, 415, 461, 518, 619, 720], "ζ = 1/8*": [22, 43, 67, 97, 125, 156, 209, 233, 259, 277, 337, 382, 402, 413, 456, 494, 642, 722], "ζ = 1/4*": [56, 84, 92, 109, 149, 153, 235, 251, 261, 304, 355, 382, 399, 409, 442, 455, 675, 719], "ζ = 3/8*": [89, 104, 116, 121, 146, 149, 239, 254, 298, 317, 383, 388, 403, 410, 423, 425, 693, 709], "ζ = 1/2": [105, 105, 134, 134, 139, 139, 246, 246, 317, 317, 394, 394, 410, 410, 414, 414, 700, 700]}, "(0, 0, ζ)": {"ζ = 0": [0, 0, 0, 91, 101, 157, 201, 233, 245, 272, 343, 382, 405, 414, 461, 482, 552, 619], "ζ = 1/8*": [10, 11, 17, 89, 102, 156, 199, 234, 245, 272, 345, 382, 405, 414, 461, 482, 554, 619], "ζ = 1/4*": [19, 21, 31, 84, 105, 153, 196, 236, 245, 271, 347, 382, 404, 414, 461, 482, 558, 619], "ζ = 3/8*": [26, 28, 40, 80, 107, 151, 192, 238, 245, 270, 350, 382, 404, 414, 461, 482, 562, 619], "ζ = 1/2": [28, 30, 44, 78, 108, 150, 191, 238, 245, 270, 350, 382, 403, 414, 461, 482, 563, 619]}}, "density_of_states": {"bin_width_cm-1": 40, "percent_of_modes": [1, 4, 10, 7, 7, 7, 9, 8, 7, 13, 9, 5, 1, 1, 1, 2, 3, 4]}, "mean_frequency_cm-1": 310, "mean_frequency_by_element_cm-1": {"V": 278, "O": 460, "Cl": 193}, "debye_temperature_of_the_mean_frequency_K": 596, "widest_gap_cm-1": 0, "zero_point_energy_meV_per_atom": 57.7, "vibrational_free_energy_meV_per_atom": {"50 K": 57, "100 K": 56, "200 K": 45, "298 K": 27, "600 K": -68, "1000 K": -251}, "vibrational_entropy_J_per_K_mol_atoms": {"50 K": 1.6, "100 K": 5.6, "200 K": 14.5, "298 K": 21.9, "600 K": 37.4, "1000 K": 49.7}, "isochoric_heat_capacity_J_per_K_mol_atoms": {"50 K": 3.4, "100 K": 8.8, "200 K": 16.6, "298 K": 20.2, "600 K": 23.6, "1000 K": 24.4}, "isochoric_specific_heat_at_298_K_J_per_g_K": 0.593, "mean_on_site_force_constant_N_per_m": {"V": 276, "O": 220, "Cl": 98}, "rms_displacement_along_one_axis_at_298_K_Å": {"V": 0.079, "O": 0.086, "Cl": 0.121}, "rms_displacement_along_one_axis_at_0_K_Å": {"V": 0.04, "O": 0.053, "Cl": 0.058}, "rms_displacement_by_axis_at_298_K_Å": {"V": {"a": 0.07, "b": 0.066, "c": 0.099}, "O": {"a": 0.079, "b": 0.066, "c": 0.108}, "Cl": {"a": 0.087, "b": 0.162, "c": 0.101}}}, "measured": ["Measured: standard entropy 75 J/(mol K), or 25 J/(K·mol of atoms) (orthorhombic).", "Measured: standard entropy 18 cal/(mol K) (298 K).", "Measured: standard entropy 75 J/(mol K) (298 K)."], "ground_state": {"method": "r²SCAN+U+rVV10", "program": "dft", "energy_above_hull_meV_per_atom": 0, "magnetic_order": "antiferromagnetic"}, "notes_on_the_results": {"notes": ["The zone's boundary is listed only where a wave doubles the cell. The softest mode there has 57% of its kinetic energy on V, 26% on Cl and 18% on O, and moves the atoms mostly along b.", "The spectrum has no gap wider than 6 cm⁻¹.", "The forces are those of its calculated antiferromagnetic order at 0 K.", "The remaining notes are on the crystal's structure and ground state.", "In its magnetic order, a distortion strains the crystal by up to 0.3%, which is averaged out in the structure that is given."]}, "run_times": {"this_property": ["r²SCAN+U+rVV10 single point, 105 runs (spin-polarised): from 16 s (12 atoms, 128 k-points) to 4.8 min (48 atoms, 32 k-points) on 16 vCPUs (Intel Xeon), summing to 2.8 h.", "PBEsol+U single point, 4 runs (12 atoms, spin-polarised): from 7 s (36 k-points, light settings) to 10 s (63 k-points) on 4 vCPUs (AMD EPYC), summing to 33 s.", "PBEsol+U search for the lowest filling of the orbitals, 2 runs (12 atoms, 12 k-points, spin-polarised, light settings): 4 to 17 s each on 4 vCPUs (AMD EPYC).", "PBEsol+U relaxation, 3 runs (12 atoms, spin-polarised): from 7 s (48 k-points, 2 steps) to 14 s (192 k-points, 2 steps) on 16 vCPUs (AMD EPYC), summing to 35 s.", "PBEsol+U single point with band energies, 2 runs (12 atoms, 192 k-points, spin-polarised): 11 s (bands at 50 k-points) and 16 s (bands at 124 k-points) on 16 vCPUs (AMD EPYC).", "PBEsol+U DFPT permittivity and Born charges with their ground state (12 atoms, 72 k-points, further k-points of its own for the field's response, spin-polarised): 29 s on 16 vCPUs (AMD EPYC).", "phonopy, phonon spectrum and thermal properties from given force constants (6 atoms): 2 s on 4 vCPUs (AMD EPYC).", "phonopy, phonon density of states from given force constants (6 atoms): 2 s on 4 vCPUs (AMD EPYC).", "phonopy, phonon dispersion from given force constants (6 atoms): 1 s on 4 vCPUs (AMD EPYC).", "Together these used 46 vCPU-hours."]}}